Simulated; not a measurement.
{"formula": "LaFe2Ga3", "space_group": "Cmcm", "property": "Bader charges", "method": {"name": "r²SCAN, with Bader's analysis of the density", "program": "our DFT code", "known_error": "In our tests on over 100 crystals, our DFT code's and VASP's mean charges of an element differed by 0.01 e in the median, and by about 0.3 e at most, in perchlorates, where our DFT code's match a calculation with all the electrons."}, "notes": ["Sites are numbered by element in the order of the structure's list, and are given only where an element's atoms differ by 0.05 e or more.", "A Bader charge is not an oxidation state: in a salt it's usually smaller, and in an alloy it also counts how the atoms share the space.", "Our own script averages the atoms' charges, and gives any maximum of the density on a bond between two like atoms of a non-metal or metalloid to those atoms.", "Electrons between the atoms, as in an electride, count as an atom's unless the density has a maximum there.", "The remaining notes are on the crystal's structure and ground state.", "r²SCAN puts the magnetic metals Cr, Fe and Co too low in energy beside many of their compounds, so one that has been made can seem unstable, most of all where that element is among its competing phases.", "r²SCAN can give a metal moments that are too large, or that the real one lacks, and can choose the wrong order."], "values": {"mean_charges_e": {"La": 1.41, "Fe": -0.1, "Ga": -0.41}, "charges_of_unlike_sites_e": {"Ga1": -0.3, "Ga2": -0.46}, "mean_basin_volumes_Å3": {"La": 23.4, "Fe": 14.5, "Ga": 18.0}}, "structure": {"cell": {"a": 10.18, "b": 8.16, "c": 5.128}, "sites": [["La", "4c", 0, 0.1774, 0.25], ["Fe", "8e", 0.2934, 0, 0], ["Ga", "4c", 0, 0.5662, 0.25], ["Ga", "8g", 0.1932, 0.7759, 0.25]], "relaxed_in": "r²SCAN", "starting_structure": "a calculated one from the Alexandria database"}, "ground_state": {"method": "r²SCAN", "program": "our DFT code", "energy_above_hull_meV_per_atom": 114, "magnetic_order": "antiferromagnetic"}, "run_times": {"this_property": ["Our DFT code, r²SCAN single point with Bader charges (12 atoms, 448 k-points, spin-polarised): 1.7 min on 16 vCPUs (Intel Xeon)."]}}